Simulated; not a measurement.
{"fragment": "(CH3)2NNH2", "formula": "C2H8N2", "face": "Mo(110)", "about": "Part of a network of reactions for the thermal atomic layer deposition of Mo on itself. The slab was cut from the crystal at rev-vdW-DF2's lattice (a = 3.149 Å), and is 6.7 Å thick, with its lowest 50% of atoms held. In rev-vdW-DF2's tests of this slab with Cl, CO and an adatom, a finer k-mesh than the energies' moved an energy of adsorption by up to 0.03 eV (1.5%), a wider cell (where the site was the same) by 0.02 eV (0.8%), and more held layers by 0.02 eV (0.9%), where the percentages are of those energies' mean size. ", "method": "Plane-wave PAW DFT. rev-vdW-DF2 made the structures and vibrations, from starts that learned potentials proposed, and r²SCAN+rVV10, optB88-vdW and RPBE are single points on those structures. optB88-vdW is close kin to rev-vdW-DF2, so their agreement shows little, and RPBE has no dispersion, so it binds large fragments too weakly. A star marks what is adsorbed. Each fragment is alone in its cell on a clean face, where a film that grows is crowded and rough. Energies are electronic, with no zero-point energy unless they say so. The slab is Mo64, with its lowest 32 atoms held, in a cell of 1.12 nm² by 25 Å, with a dipole correction. Its k-mesh is 2×2 shifted for structures and 3×3 for energies, which are extrapolated from a Gaussian smearing of 0.2 eV. Each energy had a search for lower electronic states. rev-vdW-DF2's also tested for a magnet, and the other methods have spin only where it found one. Free molecules and solids were relaxed in rev-vdW-DF2 too, in cells and meshes of their own, and each method has one cutoff for them and the slab. Atoms count as bonded within 1.22 times the sum of their covalent radii plus 0.1 Å, and hollows of different stacking aren't told apart. Wavenumbers are with the slab held still, so by the reduced mass the stretch of a bond to one of its atoms is too low, by up to about half where that atom is much the lighter.", "search": "The learned potential PET-MAD relaxed 112 starts, which were made by docking it at random sites. It then tried 64 changes to the lowest. Another learned potential relaxed 144 more starts. DFT relaxed 5 of the proposed structures.", "known_errors": ["Against 9 binding energies of H, O and small molecules on Ru, Rh and Ir, derived from measurements, the mean absolute error was 0.33 eV (29% of the mean size) in rev-vdW-DF2, 0.49 (43%) in r²SCAN+rVV10, 0.33 (29%) in optB88-vdW and 0.29 (25%) in RPBE. In rev-vdW-DF2, all of them were too strong. RPBE's error is mostly that of NH₃ and two alkanes, which it binds too weakly or not at all. In rev-vdW-DF2, 7 differences between them of over 0.2 eV (0.61 on average) were 25% off, and 100% had the right sign. So rev-vdW-DF2 missed our pass mark (0.2 eV and 25%, with differences under 50% off and 85% right in sign). Trends between faces are barely tested. No measured case had a halogen, a precursor or a large ligand, or was on Mo or a compound.", "A random 75 early fragments were searched again, about three times as hard and from another seed. In rev-vdW-DF2 that found a state over 0.1 eV lower (3% of a mean formation energy) in 6 of them, by at most 0.8 eV. The larger ones among them had had about 50 to 65 starts on PET-MAD, where later ones have 112."], "adsorption_energy_eV": {"reaction": "(CH3)2NNH2(g) → (CH3)2NNH2*", "rev-vdW-DF2": -1.78, "r²SCAN+rVV10": -1.97, "optB88-vdW": -1.8, "RPBE": -0.61, "range": "1.36 eV, 88% of their mean size (0.19 eV without RPBE)", "signs": "agree"}, "formation_energy_eV": {"reaction": "2 CH4(g) + 2 NH3(g) → (CH3)2NNH2* + 3 H2(g)", "rev-vdW-DF2": 1.61, "r²SCAN+rVV10": 1.78, "optB88-vdW": 1.57, "RPBE": 3.3, "range": "1.73 eV, 84% of their mean size (0.21 eV without RPBE)", "signs": "agree"}, "desorption": {"about": "Whole, by detailed balance with an ideal gas, assuming that every collision sticks with no barrier, on 15 sites a nm². It may react sooner. The adsorbate's atoms vibrate harmonically on a rigid slab, with imaginary modes and those under 50 cm⁻¹ raised to that, which understates the entropy of what is loosely bound.", "°C": [200, 300, 400], "rev-vdW-DF2_zero_point_change_on_adsorbing_eV": 0.06, "free_energy_of_adsorption_at_10_Pa_eV": {"rev-vdW-DF2": [-0.39, -0.12, 0.16], "r²SCAN+rVV10": [-0.59, -0.31, -0.04], "optB88-vdW": [-0.42, -0.14, 0.13], "RPBE": [0.77, 1.05, 1.32]}, "log10_rate_constant_per_s": {"rev-vdW-DF2": [-0.2, 3.0, 5.1], "r²SCAN+rVV10": [-2.2, 1.3, 3.7], "optB88-vdW": [-0.4, 2.7, 4.9], "RPBE": [12.3, 13.2, 13.8], "range": [14.5, 11.9, 10.1], "range_without_RPBE": [2.0, 1.7, 1.4]}}, "in_rev-vdW-DF2": {"bonded": "N to 1 Mo (×2)", "bonds_to_the_slab_Å": {"N5–Mo(s)": [2.38], "N10–Mo(s)": [2.28]}, "own_bonds_Å": {"C1–N5": 1.48, "N5–C6": 1.48, "N5–N10": 1.48}, "bader_charge_e": 0.01, "bader_charges_e": {"C1": 0.27, "N5": -0.69, "C6": 0.28, "N10": -0.75}, "work_function_eV": {"clean": 4.84, "with_it": 3.52}, "d_band_centre_of_the_bonded_atoms_when_clean_eV": -0.21, "largest_move_of_a_slab_atom_Å": 0.12, "wavenumbers_cm-1": "68 103 108 185 201 276 304 357 399 425 492 526 765 906 971 1052 1069 1085 1161 1186 1277 1363 1385 1405 1414 1430 1444 1540 2843 2890 2905 2978 3035 3042 3230 3316", "poses_and_their_eV_above_it_on_the_structures_mesh": [["N to 1 Mo (×2)", 0.0], ["N to 1 Mo (×2)", 0.32], ["N to 1 Mo", 0.5]], "structure_Å": "C1 0.00 0.00 3.27; H2 0.13 1.00 2.83; H3 -1.07 -0.23 3.31; H4 0.44 -0.04 4.28; N5 0.65 -1.00 2.38; C6 0.54 -2.33 3.00; H7 -0.52 -2.63 3.00; H8 0.93 -2.31 4.04; H9 1.13 -3.06 2.41; N10 2.09 -0.69 2.25; H11 2.22 0.32 2.45; H12 2.63 -1.22 2.95; Mo(s) -0.04 -0.87 0.10; Mo(s) 2.78 -0.95 0.09"}, "run_times": ["a search for a fragment's poses with the learned potential PET-MAD (76 atoms): 251 s on 16 vCPUs (AMD EPYC).", "relaxations with a learned potential, and not DFT (76 atoms): 23 s on one shared H100.", "rev-vdW-DF2 relaxation of a slab, 6 runs (64 to 76 atoms): 29 to 197 s each on 16 vCPUs (AMD EPYC).", "rev-vdW-DF2 single point on a slab, with a search for lower electronic states, 3 runs (64 to 76 atoms): 20 to 441 s each on 16 vCPUs (AMD EPYC).", "r²SCAN+rVV10 single point on a slab, with a search for lower electronic states, 2 runs (64 to 76 atoms): 166 to 172 s each on 16 vCPUs (AMD EPYC).", "optB88-vdW single point on a slab, with a search for lower electronic states, 2 runs (64 to 76 atoms): 41 to 81 s each on 16 vCPUs (AMD EPYC).", "RPBE single point on a slab, with a search for lower electronic states, 2 runs (64 to 76 atoms): 45 to 71 s each on 16 vCPUs (AMD EPYC).", "rev-vdW-DF2 force constants of an adsorbate by finite differences in the DFT code, 2 runs (76 atoms): 453 to 687 s each on 16 vCPUs (AMD EPYC)."]}